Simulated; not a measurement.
{"formula": "LaAc2P3", "space_group": "Immm", "property": "spin–orbit splittings at the band edges", "method": {"name": "r²SCAN with spin–orbit coupling", "program": "dft", "known_error": "In our tests on 11 semiconductors with no atom heavier than tellurium, r²SCAN's split-off energies were typically 5% under the measured ones (in Carrier and Wei, arXiv:cond-mat/0403409), while its gaps are usually too narrow, and its spin splittings have had only one test against measurement (Sakano et al., arXiv:1205.3005)."}, "notes": ["The bands, and so the gap, were made self-consistent with spin–orbit coupling, with no atom moved.", "The crystal has an inversion, which with time reversal keeps every level twofold, so no band's spins are split.", "Coordinates of k are in the reciprocal axes of the conventional cell."], "caution": "The crystal's structure or ground state is in some doubt; see the notes after the results.", "values": {"r²SCAN_gap_without_the_coupling_eV": 0.27, "r²SCAN_gap_with_the_coupling_eV": 0.21, "valence_top_at": "Γ", "conduction_bottom_at": "zone-boundary point k = (0, 0, 1)", "valence_split_off_energy_eV": 0.19, "valence_spin_splitting_meV": 0, "valence_spin_splitting_coefficient_α_eV_Å": 0, "conduction_spin_splitting_meV": 0, "conduction_spin_splitting_coefficient_α_eV_Å": 0}, "structure": {"cell": {"a": 4.39, "b": 6.217, "c": 13.176}, "sites": [["La", "2a", 0, 0, 0], ["Ac", "4i", 0, 0, 0.3332], ["P", "2d", 0.5, 0, 0.5], ["P", "4j", 0.5, 0, 0.1611]], "relaxed_in": "r²SCAN+rVV10", "starting_structure": "a calculated one from the Alexandria database"}, "ground_state": {"method": "r²SCAN+rVV10", "program": "dft", "energy_above_hull_meV_per_atom": 10, "magnetic_order": "none"}, "notes_on_the_results": {"notes": ["Without the coupling, the valence edge at Γ has three levels within 2.8 meV. With it, the second pair of levels there lies 5.7 meV lower than the first, and the third 195 meV lower. That fits one threefold level which the crystal field has split, with a split-off energy of 192 meV, though the levels' orbitals weren't examined.", "Without the coupling, the conduction edge isn't a threefold level that lies clear of the other bands, so it gets no split-off energy.", "The remaining notes are on the crystal's structure and ground state.", "In r²SCAN+rVV10, a gap as narrow as this crystal's is often half the real one, or less."]}, "run_times": {"this_property": ["r²SCAN single point, 2 runs (6 atoms): 8 s (48 k-points) and 17 s (192 k-points) on 4 vCPUs (Intel Xeon).", "r²SCAN single point with band energies, 2 runs (6 atoms, 135 k-points): 10 s (bands at 13 k-points) and 21 s (bands at 110 k-points) on 4 vCPUs (Intel Xeon).", "r²SCAN+SOC single point with band energies (6 atoms, 72 k-points, with a search for the band edges over many further k-points): 41 s on 16 vCPUs (AMD EPYC).", "Together these used 15 vCPU-minutes."]}}